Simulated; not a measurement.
{"material": "amorphous La₀.₉Si₀.₁O₁.₁₃N₀.₂₈ on GaN", "family": "amorphous insulators on GaN and silicon carbide", "design": {"channel": "GaN", "host": "La", "guest": "Si", "share": 0.1, "nitrogen": 0.2}, "what": "one periodic stack of amorphous La₀.₉Si₀.₁O₁.₁₃N₀.₂₈ and GaN(0001), with two interfaces", "formula": "Ga120La37H18N133O53Si4", "method": "Quenched from the melt with the learned potential PET-MAD, and partly relaxed in r²SCAN with the channel's inner planes held. The barriers use this stack's line-up, HSE06 edges for the channel, and dielectric-dependent PBE0 edges for the vibrating glass. The channel is two mirrored halves, whose backs are capped with hydrogen and face each other across a gap.", "check_against_measurements": {"summary": "Barriers for holes were compared with 18 photoemission values from three groups, mostly of simple oxides on GaN. A change of insulator within one group's values was 0.63 eV off, against 1.03 eV for predicting no change, but among the metal oxides alone it was hardly better than predicting no change. Barriers for electrons failed the same check (1.6 eV off, no better than no change), and oxynitrides, the interface's own dipole and the other properties are unchecked.", "properties": {"barrier for holes": {"bar": "missed, with an error in a change of 0.63 eV, where 0.5 was allowed and predicting no change gives 1.03", "least_change_taken_as_resolved": "0.65 eV"}}, "failed": {"barrier for electrons": "an error in a change of 1.63 eV, against a bar of 0.50 and 1.60 for predicting no change"}}, "known_limit": "Against 12 measured cases on GaN and SiC, ten of this method's conduction edges were within about 0.8 eV, as often high as low. MgO's was about 3 eV too low, and that of an oxide of Al and Ti 1.5 eV too high. So a change in the barrier for electrons between insulators was no better than predicting none.", "caveats": ["By our own rule, a cell is partly crystallised if its cations' strongest Bragg peak is over half a perfect crystal's. Glassy ones have 0.15 to 0.4 of it, and some lie between.", "The hybrid's gaps of these glasses can miss those of real films by about 2 eV either way. Silica's is 9.9 eV against a measured 8.9 (Afanas'ev and Stesmans, 2000), and MgO's barriers on GaN are 2.3 eV for holes and 0.1 for electrons, against a measured 1.2 and 2.8 (Supardan and colleagues, 2019)."], "against_photoemission": "This very pair wasn't compared. In the check's La₂O₃ on GaN, the barrier for holes is 0.97 eV below one group's measured value. Nitrogen moves the valence edge, and this design may miss by another amount.", "quench_ps": 13.8, "partly_crystallised": false, "strongest_bragg_peak_of_the_cations": 0.286, "barriers_ev": {"electrons": 0.934, "holes": -0.388}, "r2scan_gap_at_one_k_point_ev": 1.595, "largest_force_left_ev_angstrom": 0.28, "structure_from_learned_potential": {"lattice_angstrom": [[9.567, 5.524, 0.0], [-9.567, 5.524, 0.0], [0.0, 0.0, 49.16]], "sites_fractional": [["Ga", 0.0181, 0.4955, 0.5695], ["Ga", 0.1695, 0.8298, 0.5733], ["Ga", 0.0044, 0.9929, 0.5721], ["Ga", 0.1595, 0.3395, 0.5681], ["Ga", 0.3541, 0.6598, 0.5659], ["Ga", 0.3401, 0.1769, 0.5745], ["Ga", 0.5015, 0.5124, 0.5695], ["Ga", 0.6468, 0.8075, 0.5681], ["Ga", 0.4932, 0.9909, 0.5706], ["Ga", 0.6768, 0.3364, 0.573], ["Ga", 0.8376, 0.6631, 0.5728], ["Ga", 0.8249, 0.1525, 0.5709], ["N", 0.182, 0.6675, 0.5583], ["N", 0.3313, 0.0041, 0.5597], ["N", 0.1673, 0.1703, 0.5602], ["N", 0.3292, 0.4864, 0.5538], ["N", 0.5025, 0.8365, 0.5541], ["N", 0.5087, 0.3415, 0.5601], ["N", 0.6752, 0.6606, 0.5556], ["N", 0.8267, 0.9838, 0.5597], ["N", 0.662, 0.1618, 0.5591], ["N", 0.8468, 0.4994, 0.5594], ["N", 0.0045, 0.8282, 0.5575], ["N", 0.9865, 0.3177, 0.5556], ["Ga", 0.1683, 0.6682, 0.518], ["Ga", 0.3322, 0.0005, 0.5191], ["Ga", 0.1673, 0.1667, 0.5189], ["Ga", 0.3328, 0.4979, 0.5154], ["Ga", 0.5009, 0.8351, 0.5157], ["Ga", 0.5011, 0.3341, 0.5191], ["Ga", 0.6687, 0.6659, 0.5168], ["Ga", 0.8331, 0.9978, 0.5186], ["Ga", 0.6661, 0.1663, 0.5186], ["Ga", 0.8347, 0.5003, 0.5188], ["Ga", 0.0003, 0.8321, 0.5184], ["Ga", 0.9978, 0.3313, 0.5166], ["N", 0.0, 0.5, 0.5049], ["N", 0.1667, 0.8333, 0.5049], ["N", 0.0, 0.0, 0.5049], ["N", 0.1667, 0.3333, 0.5049], ["N", 0.3333, 0.6667, 0.5049], ["N", 0.3333, 0.1667, 0.5049], ["N", 0.5, 0.5, 0.5049], ["N", 0.6667, 0.8333, 0.5049], ["N", 0.5, 0.0, 0.5049], ["N", 0.6667, 0.3333, 0.5049], ["N", 0.8333, 0.6667, 0.5049], ["N", 0.8333, 0.1667, 0.5049], ["Ga", 0.0, 0.5, 0.4651], ["Ga", 0.1667, 0.8333, 0.4651], ["Ga", 0.0, 0.0, 0.4651], ["Ga", 0.1667, 0.3333, 0.4651], ["Ga", 0.3333, 0.6667, 0.4651], ["Ga", 0.3333, 0.1667, 0.4651], ["Ga", 0.5, 0.5, 0.4651], ["Ga", 0.6667, 0.8333, 0.4651], ["Ga", 0.5, 0.0, 0.4651], ["Ga", 0.6667, 0.3333, 0.4651], ["Ga", 0.8333, 0.6667, 0.4651], ["Ga", 0.8333, 0.1667, 0.4651], ["N", 0.1667, 0.6667, 0.4521], ["N", 0.3333, 1.0, 0.4521], ["N", 0.1667, 0.1667, 0.4521], ["N", 0.3333, 0.5, 0.4521], ["N", 0.5, 0.8333, 0.4521], ["N", 0.5, 0.3333, 0.4521], ["N", 0.6667, 0.6667, 0.4521], ["N", 0.8333, 1.0, 0.4521], ["N", 0.6667, 0.1667, 0.4521], ["N", 0.8333, 0.5, 0.4521], ["N", 0.0, 0.8333, 0.4521], ["N", 1.0, 0.3333, 0.4521], ["Ga", 0.1667, 0.6667, 0.4122], ["Ga", 0.3333, 1.0, 0.4122], ["Ga", 0.1667, 0.1667, 0.4122], ["Ga", 0.3333, 0.5, 0.4122], ["Ga", 0.5, 0.8333, 0.4122], ["Ga", 0.5, 0.3333, 0.4122], ["Ga", 0.6667, 0.6667, 0.4122], ["Ga", 0.8333, 1.0, 0.4122], ["Ga", 0.6667, 0.1667, 0.4122], ["Ga", 0.8333, 0.5, 0.4122], ["Ga", 0.0, 0.8333, 0.4122], ["Ga", 1.0, 0.3333, 0.4122], ["N", 0.0, 0.5, 0.3992], ["N", 0.1667, 0.8333, 0.3992], ["N", 0.0, 0.0, 0.3992], ["N", 0.1667, 0.3333, 0.3992], ["N", 0.3333, 0.6667, 0.3992], ["N", 0.3333, 0.1667, 0.3992], ["N", 0.5, 0.5, 0.3992], ["N", 0.6667, 0.8333, 0.3992], ["N", 0.5, 0.0, 0.3992], ["N", 0.6667, 0.3333, 0.3992], ["N", 0.8333, 0.6667, 0.3992], ["N", 0.8333, 0.1667, 0.3992], ["Ga", 0.0, 0.5, 0.3594], ["Ga", 0.1667, 0.8333, 0.3594], ["Ga", 0.0, 0.0, 0.3594], ["Ga", 0.1667, 0.3333, 0.3594], ["Ga", 0.3333, 0.6667, 0.3594], ["Ga", 0.3333, 0.1667, 0.3594], ["Ga", 0.5, 0.5, 0.3594], ["Ga", 0.6667, 0.8333, 0.3594], ["Ga", 0.5, 0.0, 0.3594], ["Ga", 0.6667, 0.3333, 0.3594], ["Ga", 0.8333, 0.6667, 0.3594], ["Ga", 0.8333, 0.1667, 0.3594], ["N", 0.1667, 0.6667, 0.3464], ["N", 0.3333, 1.0, 0.3464], ["N", 0.1667, 0.1667, 0.3464], ["N", 0.3333, 0.5, 0.3464], ["N", 0.5, 0.8333, 0.3464], ["N", 0.5, 0.3333, 0.3464], ["N", 0.6667, 0.6667, 0.3464], ["N", 0.8333, 1.0, 0.3464], ["N", 0.6667, 0.1667, 0.3464], ["N", 0.8333, 0.5, 0.3464], ["N", 0.0, 0.8333, 0.3464], ["N", 1.0, 0.3333, 0.3464], ["H", 0.3333, 1.0, 0.3256], ["H", 0.1667, 0.1667, 0.3256], ["H", 0.3333, 0.5, 0.3256], ["H", 0.5, 0.8333, 0.3256], ["H", 0.6667, 0.6667, 0.3256], ["H", 0.6667, 0.1667, 0.3256], ["H", 0.8333, 0.5, 0.3256], ["H", 0.0, 0.8333, 0.3256], ["H", 1.0, 0.3333, 0.3256], ["Ga", 0.9931, 0.491, 0.9996], ["Ga", 0.1717, 0.8355, 0.9983], ["Ga", 0.9995, 0.0167, 0.0008], ["Ga", 0.1687, 0.3313, 0.0091], ["Ga", 0.3301, 0.6598, 0.9993], ["Ga", 0.3325, 0.1658, 0.9956], ["Ga", 0.5092, 0.5026, 0.9995], ["Ga", 0.672, 0.8324, 0.9992], ["Ga", 0.5012, 0.9949, 0.9972], ["Ga", 0.6653, 0.3354, 0.998], ["Ga", 0.8425, 0.6763, 0.0], ["Ga", 0.8304, 0.1637, 0.009], ["N", 0.1625, 0.6616, 0.0117], ["N", 0.3384, 0.0017, 0.0114], ["N", 0.1725, 0.1674, 0.0147], ["N", 0.3374, 0.4988, 0.0133], ["N", 0.4991, 0.8282, 0.0117], ["N", 0.4983, 0.3306, 0.0121], ["N", 0.672, 0.6682, 0.0134], ["N", 0.8299, 0.9981, 0.0155], ["N", 0.6645, 0.1674, 0.0122], ["N", 0.8328, 0.5009, 0.0123], ["N", 0.008, 0.8469, 0.012], ["N", 0.0003, 0.3307, 0.015], ["Ga", 0.1664, 0.6669, 0.0521], ["Ga", 0.334, 0.0006, 0.0515], ["Ga", 0.1682, 0.164, 0.0541], ["Ga", 0.3371, 0.5028, 0.0538], ["Ga", 0.5003, 0.8334, 0.052], ["Ga", 0.4989, 0.3323, 0.0518], ["Ga", 0.6676, 0.6668, 0.0528], ["Ga", 0.8328, 0.997, 0.0547], ["Ga", 0.6627, 0.1667, 0.0533], ["Ga", 0.8324, 0.5, 0.0523], ["Ga", 0.0016, 0.8348, 0.0522], ["Ga", 0.0002, 0.3351, 0.0553], ["N", 0.0, 0.5, 0.0659], ["N", 0.1667, 0.8333, 0.0659], ["N", 0.0, 0.0, 0.0659], ["N", 0.1667, 0.3333, 0.0659], ["N", 0.3333, 0.6667, 0.0659], ["N", 0.3333, 0.1667, 0.0659], ["N", 0.5, 0.5, 0.0659], ["N", 0.6667, 0.8333, 0.0659], ["N", 0.5, 0.0, 0.0659], ["N", 0.6667, 0.3333, 0.0659], ["N", 0.8333, 0.6667, 0.0659], ["N", 0.8333, 0.1667, 0.0659], ["Ga", 0.0, 0.5, 0.1057], ["Ga", 0.1667, 0.8333, 0.1057], ["Ga", 0.0, 0.0, 0.1057], ["Ga", 0.1667, 0.3333, 0.1057], ["Ga", 0.3333, 0.6667, 0.1057], ["Ga", 0.3333, 0.1667, 0.1057], ["Ga", 0.5, 0.5, 0.1057], ["Ga", 0.6667, 0.8333, 0.1057], ["Ga", 0.5, 0.0, 0.1057], ["Ga", 0.6667, 0.3333, 0.1057], ["Ga", 0.8333, 0.6667, 0.1057], ["Ga", 0.8333, 0.1667, 0.1057], ["N", 0.1667, 0.6667, 0.1187], ["N", 0.3333, 1.0, 0.1187], ["N", 0.1667, 0.1667, 0.1187], ["N", 0.3333, 0.5, 0.1187], ["N", 0.5, 0.8333, 0.1187], ["N", 0.5, 0.3333, 0.1187], ["N", 0.6667, 0.6667, 0.1187], ["N", 0.8333, 1.0, 0.1187], ["N", 0.6667, 0.1667, 0.1187], ["N", 0.8333, 0.5, 0.1187], ["N", 0.0, 0.8333, 0.1187], ["N", 1.0, 0.3333, 0.1187], ["Ga", 0.1667, 0.6667, 0.1585], ["Ga", 0.3333, 1.0, 0.1585], ["Ga", 0.1667, 0.1667, 0.1585], ["Ga", 0.3333, 0.5, 0.1585], ["Ga", 0.5, 0.8333, 0.1585], ["Ga", 0.5, 0.3333, 0.1585], ["Ga", 0.6667, 0.6667, 0.1585], ["Ga", 0.8333, 1.0, 0.1585], ["Ga", 0.6667, 0.1667, 0.1585], ["Ga", 0.8333, 0.5, 0.1585], ["Ga", 0.0, 0.8333, 0.1585], ["Ga", 1.0, 0.3333, 0.1585], ["N", 0.0, 0.5, 0.1715], ["N", 0.1667, 0.8333, 0.1715], ["N", 0.0, 0.0, 0.1715], ["N", 0.1667, 0.3333, 0.1715], ["N", 0.3333, 0.6667, 0.1715], ["N", 0.3333, 0.1667, 0.1715], ["N", 0.5, 0.5, 0.1715], ["N", 0.6667, 0.8333, 0.1715], ["N", 0.5, 0.0, 0.1715], ["N", 0.6667, 0.3333, 0.1715], ["N", 0.8333, 0.6667, 0.1715], ["N", 0.8333, 0.1667, 0.1715], ["Ga", 0.0, 0.5, 0.2113], ["Ga", 0.1667, 0.8333, 0.2113], ["Ga", 0.0, 0.0, 0.2113], ["Ga", 0.1667, 0.3333, 0.2113], ["Ga", 0.3333, 0.6667, 0.2113], ["Ga", 0.3333, 0.1667, 0.2113], ["Ga", 0.5, 0.5, 0.2113], ["Ga", 0.6667, 0.8333, 0.2113], ["Ga", 0.5, 0.0, 0.2113], ["Ga", 0.6667, 0.3333, 0.2113], ["Ga", 0.8333, 0.6667, 0.2113], ["Ga", 0.8333, 0.1667, 0.2113], ["N", 0.1667, 0.6667, 0.2243], ["N", 0.3333, 1.0, 0.2243], ["N", 0.1667, 0.1667, 0.2243], ["N", 0.3333, 0.5, 0.2243], ["N", 0.5, 0.8333, 0.2243], ["N", 0.5, 0.3333, 0.2243], ["N", 0.6667, 0.6667, 0.2243], ["N", 0.8333, 1.0, 0.2243], ["N", 0.6667, 0.1667, 0.2243], ["N", 0.8333, 0.5, 0.2243], ["N", 0.0, 0.8333, 0.2243], ["N", 1.0, 0.3333, 0.2243], ["H", 0.3333, 1.0, 0.2451], ["H", 0.1667, 0.1667, 0.2451], ["H", 0.3333, 0.5, 0.2451], ["H", 0.5, 0.8333, 0.2451], ["H", 0.6667, 0.6667, 0.2451], ["H", 0.6667, 0.1667, 0.2451], ["H", 0.8333, 0.5, 0.2451], ["H", 0.0, 0.8333, 0.2451], ["H", 1.0, 0.3333, 0.2451], ["O", 0.1291, 0.0117, 0.8988], ["La", 0.4771, 0.4645, 0.6368], ["O", 0.5231, 0.5193, 0.9621], ["N", 0.1048, 0.3253, 0.9143], ["O", 0.6331, 0.7192, 0.6589], ["O", 0.5233, 0.9925, 0.96], ["O", 0.705, 0.8512, 0.9631], ["La", 0.3742, 0.0483, 0.7884], ["La", 0.6738, 0.0835, 0.8724], ["O", 0.8307, 0.1346, 0.6086], ["La", 0.7498, 0.7972, 0.8745], ["La", 0.1821, 0.7906, 0.6748], ["La", 0.8029, 0.1215, 0.6969], ["O", 0.8745, 0.7006, 0.9631], ["O", 0.5742, 0.0616, 0.8042], ["N", 0.5221, 0.6167, 0.9032], ["O", 0.2969, 0.9067, 0.7139], ["N", 0.2465, 0.3515, 0.6525], ["O", 0.4419, 0.0498, 0.8868], ["O", 0.4724, 0.2732, 0.8092], ["O", 0.8683, 0.5523, 0.8257], ["La", 0.4333, 0.8254, 0.7311], ["O", 0.9787, 0.6203, 0.772], ["La", 0.1184, 0.1467, 0.7461], ["N", 0.3049, 0.1623, 0.9575], ["O", 0.3229, 0.6123, 0.8188], ["N", 0.3828, 0.7198, 0.6718], ["La", 0.1253, 0.6218, 0.9379], ["La", 0.2003, 0.4759, 0.6897], ["O", 0.9888, 0.7048, 0.7031], ["La", 0.189, 0.1091, 0.6442], ["N", 0.5814, 0.8294, 0.8547], ["La", 0.2973, 0.6955, 0.6231], ["O", 0.9735, 0.4311, 0.9639], ["O", 0.6307, 0.9582, 0.6578], ["O", 0.9984, 0.8183, 0.6539], ["N", 0.1243, 0.6272, 0.8598], ["La", 0.8272, 0.7241, 0.7987], ["La", 0.052, 0.1599, 0.8797], ["La", 0.5498, 0.8294, 0.808], ["La", 0.4213, 0.1962, 0.8569], ["N", 0.14, 0.7883, 0.6118], ["N", 0.8341, 0.6734, 0.6116], ["O", 0.6618, 0.2726, 0.8515], ["O", 0.59, 0.6146, 0.7977], ["O", 0.769, 0.2586, 0.9062], ["O", 0.3244, 0.1461, 0.7439], ["Si", 0.1113, 0.9796, 0.8252], ["La", 0.1349, 0.6713, 0.8155], ["O", 0.3486, 0.0482, 0.6642], ["O", 0.1584, 0.1437, 0.8337], ["La", 0.8976, 0.2161, 0.9384], ["O", 0.0016, 0.091, 0.9662], ["O", 0.3675, 0.2207, 0.6118], ["O", 0.2217, 0.6157, 0.7271], ["La", 0.059, 0.9414, 0.9432], ["Si", 0.524, 0.4845, 0.8866], ["La", 0.0574, 0.4351, 0.7572], ["La", 0.5153, 0.7793, 0.9384], ["O", 0.4711, 0.9398, 0.6072], ["O", 0.1276, 0.4563, 0.5984], ["O", 0.7037, 0.3375, 0.6105], ["O", 0.8875, 0.2903, 0.787], ["La", 0.449, 0.152, 0.7064], ["O", 0.4244, 0.4341, 0.8586], ["Si", 0.5592, 0.8035, 0.6733], ["La", 0.823, 0.4938, 0.6464], ["O", 0.1767, 0.8299, 0.9606], ["O", 0.1649, 0.316, 0.7793], ["O", 0.6567, 0.3344, 0.9604], ["N", 0.0149, 0.9702, 0.6102], ["O", 0.972, 0.9218, 0.7309], ["La", 0.31, 0.3678, 0.94], ["O", 0.9179, 0.0283, 0.6663], ["O", 0.0851, 0.5401, 0.6551], ["O", 0.3187, 0.7482, 0.9073], ["La", 0.5714, 0.1278, 0.6359], ["N", 0.0352, 0.2839, 0.7202], ["La", 0.1937, 0.8444, 0.8822], ["La", 0.7802, 0.9098, 0.6268], ["O", 0.6026, 0.393, 0.6629], ["O", 0.8074, 0.268, 0.6619], ["La", 0.7174, 0.3232, 0.8072], ["O", 0.3214, 0.8283, 0.7725], ["La", 0.9405, 0.1351, 0.8073], ["La", 0.0982, 0.8005, 0.7444], ["O", 0.9716, 0.6601, 0.908], ["O", 0.6904, 0.5417, 0.88], ["La", 0.8561, 0.8134, 0.693], ["O", 0.6353, 0.8428, 0.704], ["N", 0.239, 0.942, 0.8329], ["O", 0.4657, 0.3386, 0.9048], ["O", 0.8257, 0.0037, 0.8984], ["La", 0.7178, 0.5395, 0.9369], ["La", 0.0068, 0.3055, 0.6353], ["La", 0.8774, 0.4821, 0.8728], ["O", 0.893, 0.1789, 0.8486], ["La", 0.3472, 0.6287, 0.8699], ["O", 0.9532, 0.8774, 0.8387], ["La", 0.3777, 0.4297, 0.8087], ["La", 0.4838, 0.1432, 0.9339], ["N", 0.4873, 0.6528, 0.5964], ["Si", 0.9984, 0.8085, 0.6197], ["O", 0.087, 0.964, 0.7911], ["O", 0.7809, 0.9102, 0.7948], ["O", 0.316, 0.6206, 0.9623], ["O", 0.5934, 0.081, 0.7195]]}, "structure_after_r2scan": {"lattice_angstrom": [[9.567, 5.524, 0.0], [-9.567, 5.524, 0.0], [0.0, 0.0, 49.16]], "sites_fractional": [["Ga", 0.016, 0.4959, 0.5699], ["Ga", 0.1668, 0.8317, 0.5736], ["Ga", 0.001, 0.9934, 0.5722], ["Ga", 0.1575, 0.3394, 0.5683], ["Ga", 0.3519, 0.6607, 0.5668], ["Ga", 0.3381, 0.1775, 0.5742], ["Ga", 0.4995, 0.5128, 0.5696], ["Ga", 0.6443, 0.8073, 0.5684], ["Ga", 0.4928, 0.9925, 0.5707], ["Ga", 0.6744, 0.3375, 0.573], ["Ga", 0.8354, 0.664, 0.5729], ["Ga", 0.8247, 0.1556, 0.5709], ["N", 0.1799, 0.669, 0.5587], ["N", 0.3302, 0.0049, 0.5596], ["N", 0.1652, 0.1704, 0.5601], ["N", 0.3267, 0.4873, 0.5542], ["N", 0.5004, 0.8369, 0.5544], ["N", 0.5067, 0.3421, 0.5598], ["N", 0.673, 0.6609, 0.5556], ["N", 0.8242, 0.9852, 0.5597], ["N", 0.6612, 0.1636, 0.559], ["N", 0.8452, 0.5002, 0.5595], ["N", 0.0024, 0.8294, 0.5575], ["N", 0.9864, 0.3197, 0.5555], ["Ga", 0.1684, 0.6685, 0.5184], ["Ga", 0.332, 0.0006, 0.5192], ["Ga", 0.1669, 0.1669, 0.519], ["Ga", 0.3327, 0.4981, 0.5157], ["Ga", 0.5007, 0.8351, 0.516], ["Ga", 0.501, 0.3345, 0.5192], ["Ga", 0.6686, 0.6661, 0.5169], ["Ga", 0.8324, 0.9977, 0.5189], ["Ga", 0.6658, 0.1665, 0.5188], ["Ga", 0.8347, 0.5005, 0.519], ["Ga", 0.0001, 0.8322, 0.5185], ["Ga", 0.9979, 0.3316, 0.5167], ["N", 0.0, 0.5, 0.5049], ["N", 0.1667, 0.8333, 0.5049], ["N", 0.0, 0.0, 0.5049], ["N", 0.1667, 0.3333, 0.5049], ["N", 0.3333, 0.6667, 0.5049], ["N", 0.3333, 0.1667, 0.5049], ["N", 0.5, 0.5, 0.5049], ["N", 0.6667, 0.8333, 0.5049], ["N", 0.5, 0.0, 0.5049], ["N", 0.6667, 0.3333, 0.5049], ["N", 0.8333, 0.6667, 0.5049], ["N", 0.8333, 0.1667, 0.5049], ["Ga", 0.0, 0.5, 0.4651], ["Ga", 0.1667, 0.8333, 0.4651], ["Ga", 0.0, 0.0, 0.4651], ["Ga", 0.1667, 0.3333, 0.4651], ["Ga", 0.3333, 0.6667, 0.4651], ["Ga", 0.3333, 0.1667, 0.4651], ["Ga", 0.5, 0.5, 0.4651], ["Ga", 0.6667, 0.8333, 0.4651], ["Ga", 0.5, 0.0, 0.4651], ["Ga", 0.6667, 0.3333, 0.4651], ["Ga", 0.8333, 0.6667, 0.4651], ["Ga", 0.8333, 0.1667, 0.4651], ["N", 0.1667, 0.6667, 0.4521], ["N", 0.3333, 1.0, 0.4521], ["N", 0.1667, 0.1667, 0.4521], ["N", 0.3333, 0.5, 0.4521], ["N", 0.5, 0.8333, 0.4521], ["N", 0.5, 0.3333, 0.4521], ["N", 0.6667, 0.6667, 0.4521], ["N", 0.8333, 1.0, 0.4521], ["N", 0.6667, 0.1667, 0.4521], ["N", 0.8333, 0.5, 0.4521], ["N", 0.0, 0.8333, 0.4521], ["N", 1.0, 0.3333, 0.4521], ["Ga", 0.1667, 0.6667, 0.4122], ["Ga", 0.3333, 1.0, 0.4122], ["Ga", 0.1667, 0.1667, 0.4122], ["Ga", 0.3333, 0.5, 0.4122], ["Ga", 0.5, 0.8333, 0.4122], ["Ga", 0.5, 0.3333, 0.4122], ["Ga", 0.6667, 0.6667, 0.4122], ["Ga", 0.8333, 1.0, 0.4122], ["Ga", 0.6667, 0.1667, 0.4122], ["Ga", 0.8333, 0.5, 0.4122], ["Ga", 0.0, 0.8333, 0.4122], ["Ga", 1.0, 0.3333, 0.4122], ["N", 0.0, 0.5, 0.3992], ["N", 0.1667, 0.8333, 0.3992], ["N", 0.0, 0.0, 0.3992], ["N", 0.1667, 0.3333, 0.3992], ["N", 0.3333, 0.6667, 0.3992], ["N", 0.3333, 0.1667, 0.3992], ["N", 0.5, 0.5, 0.3992], ["N", 0.6667, 0.8333, 0.3992], ["N", 0.5, 0.0, 0.3992], ["N", 0.6667, 0.3333, 0.3992], ["N", 0.8333, 0.6667, 0.3992], ["N", 0.8333, 0.1667, 0.3992], ["Ga", 0.0, 0.5, 0.3594], ["Ga", 0.1667, 0.8333, 0.3594], ["Ga", 0.0, 0.0, 0.3594], ["Ga", 0.1667, 0.3333, 0.3594], ["Ga", 0.3333, 0.6667, 0.3594], ["Ga", 0.3333, 0.1667, 0.3594], ["Ga", 0.5, 0.5, 0.3594], ["Ga", 0.6667, 0.8333, 0.3594], ["Ga", 0.5, 0.0, 0.3594], ["Ga", 0.6667, 0.3333, 0.3594], ["Ga", 0.8333, 0.6667, 0.3594], ["Ga", 0.8333, 0.1667, 0.3594], ["N", 0.1667, 0.6667, 0.3464], ["N", 0.3333, 1.0, 0.3464], ["N", 0.1667, 0.1667, 0.3464], ["N", 0.3333, 0.5, 0.3464], ["N", 0.5, 0.8333, 0.3464], ["N", 0.5, 0.3333, 0.3464], ["N", 0.6667, 0.6667, 0.3464], ["N", 0.8333, 1.0, 0.3464], ["N", 0.6667, 0.1667, 0.3464], ["N", 0.8333, 0.5, 0.3464], ["N", 0.0, 0.8333, 0.3464], ["N", 1.0, 0.3333, 0.3464], ["H", 0.3333, 1.0, 0.3256], ["H", 0.1667, 0.1667, 0.3256], ["H", 0.3333, 0.5, 0.3256], ["H", 0.5, 0.8333, 0.3256], ["H", 0.6667, 0.6667, 0.3256], ["H", 0.6667, 0.1667, 0.3256], ["H", 0.8333, 0.5, 0.3256], ["H", 0.0, 0.8333, 0.3256], ["H", 1.0, 0.3333, 0.3256], ["Ga", 0.9946, 0.4956, 0.0008], ["Ga", 0.1718, 0.8474, 0.999], ["Ga", 0.9928, 0.0178, 0.0038], ["Ga", 0.1625, 0.3284, 0.0067], ["Ga", 0.3267, 0.6649, 0.9985], ["Ga", 0.3304, 0.1734, 0.9955], ["Ga", 0.5016, 0.4989, 0.0006], ["Ga", 0.6653, 0.8258, 0.9975], ["Ga", 0.5063, 0.0087, 0.9969], ["Ga", 0.6699, 0.3435, 0.9974], ["Ga", 0.8449, 0.676, 0.0009], ["Ga", 0.8425, 0.1614, 0.0027], ["N", 0.1623, 0.6705, 0.0118], ["N", 0.3414, 0.0102, 0.0116], ["N", 0.1695, 0.1679, 0.0154], ["N", 0.3305, 0.5001, 0.0128], ["N", 0.4983, 0.8335, 0.0104], ["N", 0.499, 0.3314, 0.0126], ["N", 0.67, 0.6659, 0.0131], ["N", 0.8178, 0.9894, 0.0158], ["N", 0.6768, 0.1747, 0.0107], ["N", 0.8345, 0.5038, 0.0136], ["N", 0.0059, 0.8506, 0.0131], ["N", 0.9997, 0.3332, 0.0152], ["Ga", 0.1664, 0.6679, 0.0519], ["Ga", 0.335, 0.0023, 0.0514], ["Ga", 0.1686, 0.1657, 0.0543], ["Ga", 0.3348, 0.5018, 0.0532], ["Ga", 0.5006, 0.8344, 0.0511], ["Ga", 0.4994, 0.332, 0.0519], ["Ga", 0.6676, 0.6673, 0.0524], ["Ga", 0.8304, 0.9977, 0.0544], ["Ga", 0.6669, 0.168, 0.0516], ["Ga", 0.8322, 0.4998, 0.0527], ["Ga", 0.0013, 0.8352, 0.0527], ["Ga", 0.999, 0.3338, 0.0546], ["N", 0.0, 0.5, 0.0659], ["N", 0.1667, 0.8333, 0.0659], ["N", 0.0, 0.0, 0.0659], ["N", 0.1667, 0.3333, 0.0659], ["N", 0.3333, 0.6667, 0.0659], ["N", 0.3333, 0.1667, 0.0659], ["N", 0.5, 0.5, 0.0659], ["N", 0.6667, 0.8333, 0.0659], ["N", 0.5, 0.0, 0.0659], ["N", 0.6667, 0.3333, 0.0659], ["N", 0.8333, 0.6667, 0.0659], ["N", 0.8333, 0.1667, 0.0659], ["Ga", 0.0, 0.5, 0.1057], ["Ga", 0.1667, 0.8333, 0.1057], ["Ga", 0.0, 0.0, 0.1057], ["Ga", 0.1667, 0.3333, 0.1057], ["Ga", 0.3333, 0.6667, 0.1057], ["Ga", 0.3333, 0.1667, 0.1057], ["Ga", 0.5, 0.5, 0.1057], ["Ga", 0.6667, 0.8333, 0.1057], ["Ga", 0.5, 0.0, 0.1057], ["Ga", 0.6667, 0.3333, 0.1057], ["Ga", 0.8333, 0.6667, 0.1057], ["Ga", 0.8333, 0.1667, 0.1057], ["N", 0.1667, 0.6667, 0.1187], ["N", 0.3333, 1.0, 0.1187], ["N", 0.1667, 0.1667, 0.1187], ["N", 0.3333, 0.5, 0.1187], ["N", 0.5, 0.8333, 0.1187], ["N", 0.5, 0.3333, 0.1187], ["N", 0.6667, 0.6667, 0.1187], ["N", 0.8333, 1.0, 0.1187], ["N", 0.6667, 0.1667, 0.1187], ["N", 0.8333, 0.5, 0.1187], ["N", 0.0, 0.8333, 0.1187], ["N", 1.0, 0.3333, 0.1187], ["Ga", 0.1667, 0.6667, 0.1585], ["Ga", 0.3333, 1.0, 0.1585], ["Ga", 0.1667, 0.1667, 0.1585], ["Ga", 0.3333, 0.5, 0.1585], ["Ga", 0.5, 0.8333, 0.1585], ["Ga", 0.5, 0.3333, 0.1585], ["Ga", 0.6667, 0.6667, 0.1585], ["Ga", 0.8333, 1.0, 0.1585], ["Ga", 0.6667, 0.1667, 0.1585], ["Ga", 0.8333, 0.5, 0.1585], ["Ga", 0.0, 0.8333, 0.1585], ["Ga", 1.0, 0.3333, 0.1585], ["N", 0.0, 0.5, 0.1715], ["N", 0.1667, 0.8333, 0.1715], ["N", 0.0, 0.0, 0.1715], ["N", 0.1667, 0.3333, 0.1715], ["N", 0.3333, 0.6667, 0.1715], ["N", 0.3333, 0.1667, 0.1715], ["N", 0.5, 0.5, 0.1715], ["N", 0.6667, 0.8333, 0.1715], ["N", 0.5, 0.0, 0.1715], ["N", 0.6667, 0.3333, 0.1715], ["N", 0.8333, 0.6667, 0.1715], ["N", 0.8333, 0.1667, 0.1715], ["Ga", 0.0, 0.5, 0.2113], ["Ga", 0.1667, 0.8333, 0.2113], ["Ga", 0.0, 0.0, 0.2113], ["Ga", 0.1667, 0.3333, 0.2113], ["Ga", 0.3333, 0.6667, 0.2113], ["Ga", 0.3333, 0.1667, 0.2113], ["Ga", 0.5, 0.5, 0.2113], ["Ga", 0.6667, 0.8333, 0.2113], ["Ga", 0.5, 0.0, 0.2113], ["Ga", 0.6667, 0.3333, 0.2113], ["Ga", 0.8333, 0.6667, 0.2113], ["Ga", 0.8333, 0.1667, 0.2113], ["N", 0.1667, 0.6667, 0.2243], ["N", 0.3333, 1.0, 0.2243], ["N", 0.1667, 0.1667, 0.2243], ["N", 0.3333, 0.5, 0.2243], ["N", 0.5, 0.8333, 0.2243], ["N", 0.5, 0.3333, 0.2243], ["N", 0.6667, 0.6667, 0.2243], ["N", 0.8333, 1.0, 0.2243], ["N", 0.6667, 0.1667, 0.2243], ["N", 0.8333, 0.5, 0.2243], ["N", 0.0, 0.8333, 0.2243], ["N", 1.0, 0.3333, 0.2243], ["H", 0.3333, 1.0, 0.2451], ["H", 0.1667, 0.1667, 0.2451], ["H", 0.3333, 0.5, 0.2451], ["H", 0.5, 0.8333, 0.2451], ["H", 0.6667, 0.6667, 0.2451], ["H", 0.6667, 0.1667, 0.2451], ["H", 0.8333, 0.5, 0.2451], ["H", 0.0, 0.8333, 0.2451], ["H", 1.0, 0.3333, 0.2451], ["O", 0.112, 0.0531, 0.9], ["La", 0.472, 0.4777, 0.6382], ["O", 0.4984, 0.512, 0.964], ["N", 0.0869, 0.3582, 0.9123], ["O", 0.6245, 0.7319, 0.66], ["O", 0.5325, 0.0331, 0.9595], ["O", 0.68, 0.8145, 0.9604], ["La", 0.3615, 0.0848, 0.7914], ["La", 0.6482, 0.1244, 0.8692], ["O", 0.8347, 0.1452, 0.6084], ["La", 0.7275, 0.8419, 0.8743], ["La", 0.1745, 0.8015, 0.6766], ["La", 0.7916, 0.1355, 0.6978], ["O", 0.8908, 0.7003, 0.9648], ["O", 0.5539, 0.1025, 0.8136], ["N", 0.4759, 0.6333, 0.9072], ["O", 0.2893, 0.9209, 0.7154], ["N", 0.2428, 0.3598, 0.6537], ["O", 0.4253, 0.0914, 0.8877], ["O", 0.4525, 0.3138, 0.8088], ["O", 0.844, 0.6053, 0.8263], ["La", 0.4312, 0.8477, 0.7338], ["O", 0.9773, 0.6698, 0.7723], ["La", 0.1034, 0.1801, 0.7472], ["N", 0.2896, 0.1858, 0.9585], ["O", 0.2936, 0.6389, 0.8206], ["N", 0.3736, 0.7337, 0.6717], ["La", 0.0926, 0.6569, 0.9399], ["La", 0.2002, 0.4913, 0.6912], ["O", 0.988, 0.7357, 0.7061], ["La", 0.1829, 0.1169, 0.6435], ["N", 0.5513, 0.8611, 0.8568], ["La", 0.2889, 0.7009, 0.6241], ["O", 0.9816, 0.4492, 0.9649], ["O", 0.6235, 0.9714, 0.6586], ["O", 0.9898, 0.8235, 0.6541], ["N", 0.098, 0.663, 0.8609], ["La", 0.8027, 0.7746, 0.7986], ["La", 0.0283, 0.1939, 0.8785], ["La", 0.5159, 0.861, 0.8098], ["La", 0.3975, 0.2365, 0.8579], ["N", 0.1371, 0.7974, 0.6122], ["N", 0.8305, 0.6753, 0.6115], ["O", 0.6406, 0.3306, 0.8533], ["O", 0.5658, 0.6555, 0.7977], ["O", 0.7448, 0.2998, 0.9056], ["O", 0.3005, 0.1562, 0.7437], ["Si", 0.0908, 0.0281, 0.8248], ["La", 0.1067, 0.7043, 0.8164], ["O", 0.3376, 0.0563, 0.665], ["O", 0.1474, 0.1939, 0.8338], ["La", 0.8727, 0.254, 0.9356], ["O", 0.9717, 0.1265, 0.9729], ["O", 0.3623, 0.221, 0.6114], ["O", 0.2393, 0.6274, 0.7298], ["La", 0.0693, 0.9948, 0.9442], ["Si", 0.5027, 0.5216, 0.8882], ["La", 0.0362, 0.4705, 0.7561], ["La", 0.4933, 0.8213, 0.9366], ["O", 0.4729, 0.9465, 0.6074], ["O", 0.121, 0.4582, 0.5992], ["O", 0.696, 0.3407, 0.6104], ["O", 0.8651, 0.34, 0.7875], ["La", 0.436, 0.1659, 0.7069], ["O", 0.4108, 0.4745, 0.8593], ["Si", 0.5495, 0.8168, 0.674], ["La", 0.8147, 0.498, 0.6465], ["O", 0.1781, 0.8677, 0.9616], ["O", 0.1374, 0.3506, 0.7793], ["O", 0.6657, 0.3705, 0.9606], ["N", 0.0073, 0.9732, 0.6103], ["O", 0.9549, 0.9556, 0.7302], ["La", 0.2931, 0.4176, 0.9386], ["O", 0.915, 0.0454, 0.6651], ["O", 0.0769, 0.5496, 0.6565], ["O", 0.2905, 0.7777, 0.9089], ["La", 0.5581, 0.1354, 0.6365], ["N", 0.0151, 0.3092, 0.7202], ["La", 0.1776, 0.8827, 0.883], ["La", 0.775, 0.9231, 0.6272], ["O", 0.592, 0.3974, 0.6639], ["O", 0.7952, 0.2765, 0.6614], ["La", 0.6976, 0.3768, 0.8093], ["O", 0.3294, 0.8708, 0.7755], ["La", 0.9122, 0.177, 0.8066], ["La", 0.0962, 0.8541, 0.7458], ["O", 0.9623, 0.7163, 0.9087], ["O", 0.6737, 0.597, 0.8842], ["La", 0.8495, 0.8318, 0.6929], ["O", 0.6242, 0.8559, 0.7048], ["N", 0.2096, 0.9785, 0.8328], ["O", 0.4486, 0.3722, 0.9045], ["O", 0.7973, 0.0452, 0.8991], ["La", 0.6982, 0.6117, 0.9398], ["La", 0.0017, 0.3123, 0.6373], ["La", 0.8544, 0.5291, 0.8749], ["O", 0.8732, 0.2229, 0.8482], ["La", 0.3086, 0.6487, 0.8717], ["O", 0.9303, 0.9367, 0.8381], ["La", 0.3518, 0.466, 0.8091], ["La", 0.4897, 0.199, 0.9335], ["N", 0.4864, 0.6549, 0.5967], ["Si", 0.9925, 0.813, 0.6199], ["O", 0.0647, 0.0146, 0.7908], ["O", 0.7485, 0.9523, 0.794], ["O", 0.3077, 0.6434, 0.9611], ["O", 0.587, 0.1025, 0.7196]]}, "definitions": "The barrier for holes is the channel's valence edge less the insulator's, and that for electrons is the insulator's conduction edge less the channel's. By our own rule, the glass's valence edge passes over one filled level for every 20 anions, which in oxides usually puts it 0.2 to 0.7 eV under the highest, and with nitrogen can put it further. Its conduction edge passes over up to as many empty levels that are spread over fewer than ten atoms.", "run_times": ["r²SCAN and HSE06 on the channel's crystal (4 atoms): 11 s on 16 vCPUs (Intel Xeon).", "melt, quench and vibrations of the glass with PET-MAD, 6 runs (94 atoms): 1,555 to 1,747 s each on 4 vCPUs (AMD EPYC).", "r²SCAN relaxation of the glass in the DFT code, 6 runs (94 atoms): 402 to 794 s each on 16 vCPUs (Intel Xeon).", "levels of the glass in the DFT code, once with HSE06 and twice with dielectric-dependent PBE0, 6 runs (94 atoms): 447 to 612 s each on 16 vCPUs (Intel Xeon).", "melt and quench of the insulator on the channel with PET-MAD, 10 runs (275 atoms): 1,205 to 2,449 s each on 16 vCPUs (AMD EPYC).", "r²SCAN relaxation of the stack in the DFT code, 10 runs (365 atoms): 648 to 1,659 s each on 16 vCPUs (Intel Xeon)."]}